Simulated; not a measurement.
{"series": "Defects on Al's site in AlP, at a charge of −1, as scatterers of heat", "what_changes": "the guest", "about": "These values are gathered from the members' own records, and the series may have further members that aren't given here. A pair of members is compared in the methods that have both. The methods disagree on it if two put it in opposite orders, each by more than any stated margin, and it's otherwise too close to tell if one is within that margin. Signs are counted likewise. A percentage is null where the mean size is within the margin. Agreement between methods doesn't show that they're right.", "quantities": [{"quantity": "the thermal resistivity that 1e20 defects per cm³ add at 300 K, in m K/kW", "methods_and_checks": ["Each value is from VASP's force constants in that method, our T-matrix for one defect, and phono3py's Boltzmann equation, with our own sum over the three lowest branches. HSE06 and PBEsol take part of their force constants from r²SCAN, so the three aren't independent. Scattering by free carriers is left out, and for dopants that give them the measured added resistivity is typically four times r²SCAN's. For other impurities r²SCAN's is typically off by a factor of 1.6, either way. Both missed our pass mark of 1.5. Defects nearly always lower the conductivity, so the tally of signs says little here."], "members": [{"member": "Be", "r²SCAN": 2.56, "HSE06": 2.59, "PBEsol": 2.43}, {"member": "Mg", "r²SCAN": 3.66, "HSE06": 3.72, "PBEsol": 3.95}, {"member": "Co", "r²SCAN": 5.38, "HSE06": 5.8, "PBEsol": 4.52}, {"member": "Zn", "r²SCAN": 8.06, "HSE06": 8.09, "PBEsol": 8.16}], "agreement": {"all methods": {"on_each_member's_sign": {"agree": 4, "disagree": 0}, "on_each_pair's_order": {"agree": 6, "disagree": 0}}, "HSE06 against r²SCAN": {"on_each_member's_sign": {"agree": 4, "disagree": 0}, "on_each_pair's_order": {"agree": 6, "disagree": 0}, "mean_difference": 0.135, "mean_absolute_difference_as_percent_of_the_mean_size": 2.7, "mean_absolute_difference_in_changes_between_members_as_percent_of_their_mean_size": 6.6}, "PBEsol against r²SCAN": {"on_each_member's_sign": {"agree": 4, "disagree": 0}, "on_each_pair's_order": {"agree": 6, "disagree": 0}, "mean_difference": -0.15, "mean_absolute_difference_as_percent_of_the_mean_size": 7.0, "mean_absolute_difference_in_changes_between_members_as_percent_of_their_mean_size": 20.2}}}, {"quantity": "the fall in the conductivity, as a mean over directions, at 300 K with 1e20 defects per cm³, in per cent", "methods_and_checks": ["Each value is from VASP's force constants in that method, our T-matrix for one defect, and phono3py's Boltzmann equation, with our own sum over the three lowest branches. HSE06 and PBEsol take part of their force constants from r²SCAN, so the three aren't independent. Scattering by free carriers is left out, and for dopants that give them the measured added resistivity is typically four times r²SCAN's. For other impurities r²SCAN's is typically off by a factor of 1.6, either way. Both missed our pass mark of 1.5. Defects nearly always lower the conductivity, so the tally of signs says little here."], "members": [{"member": "Be", "r²SCAN": 21.6, "HSE06": 21.7, "PBEsol": 17.0}, {"member": "Mg", "r²SCAN": 28.2, "HSE06": 28.4, "PBEsol": 25.0}, {"member": "Co", "r²SCAN": 36.6, "HSE06": 38.3, "PBEsol": 27.6}, {"member": "Zn", "r²SCAN": 46.4, "HSE06": 46.4, "PBEsol": 40.8}], "agreement": {"margin": 1.0, "all methods": {"on_each_member's_sign": {"agree": 4, "disagree": 0}, "on_each_pair's_order": {"agree": 6, "disagree": 0}}, "HSE06 against r²SCAN": {"on_each_member's_sign": {"agree": 4, "disagree": 0}, "on_each_pair's_order": {"agree": 6, "disagree": 0}, "mean_difference": 0.5, "mean_absolute_difference_as_percent_of_the_mean_size": 1.5, "mean_absolute_difference_in_changes_between_members_as_percent_of_their_mean_size": 6.3}, "PBEsol against r²SCAN": {"on_each_member's_sign": {"agree": 4, "disagree": 0}, "on_each_pair's_order": {"agree": 6, "disagree": 0}, "mean_difference": -5.6, "mean_absolute_difference_as_percent_of_the_mean_size": 16.9, "mean_absolute_difference_in_changes_between_members_as_percent_of_their_mean_size": 22.2}}}, {"quantity": "the guest's mean stiffness against being moved alone, as a change in per cent from that of the atom that it replaces", "methods_and_checks": ["Each value is from VASP's force constants in that method, our T-matrix for one defect, and phono3py's Boltzmann equation, with our own sum over the three lowest branches. HSE06 and PBEsol take part of their force constants from r²SCAN, so the three aren't independent. Scattering by free carriers is left out, and for dopants that give them the measured added resistivity is typically four times r²SCAN's. For other impurities r²SCAN's is typically off by a factor of 1.6, either way. Both missed our pass mark of 1.5."], "members": [{"member": "Be", "r²SCAN": -38.0, "HSE06": -35.0, "PBEsol": -32.0}, {"member": "Mg", "r²SCAN": -31.0, "HSE06": -31.0, "PBEsol": -30.0}, {"member": "Co", "r²SCAN": -14.0, "HSE06": -17.0, "PBEsol": -1.0}, {"member": "Zn", "r²SCAN": -37.0, "HSE06": -37.0, "PBEsol": -33.0}], "agreement": {"margin": 2.0, "all methods": {"on_each_member's_sign": {"agree": 3, "disagree": 0, "too_close_to_tell": 1}, "on_each_pair's_order": {"agree": 4, "disagree": 0, "too_close_to_tell": 2}}, "HSE06 against r²SCAN": {"on_each_member's_sign": {"agree": 4, "disagree": 0}, "on_each_pair's_order": {"agree": 5, "disagree": 0, "too_close_to_tell": 1}, "mean_difference": 0.0, "mean_absolute_difference_as_percent_of_the_mean_size": 5.0, "mean_absolute_difference_in_changes_between_members_as_percent_of_their_mean_size": 23.1}, "PBEsol against r²SCAN": {"on_each_member's_sign": {"agree": 3, "disagree": 0, "too_close_to_tell": 1}, "on_each_pair's_order": {"agree": 4, "disagree": 0, "too_close_to_tell": 2}, "mean_difference": 6.0, "mean_absolute_difference_as_percent_of_the_mean_size": 20.0, "mean_absolute_difference_in_changes_between_members_as_percent_of_their_mean_size": 48.7}}}]}